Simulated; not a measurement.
{"formula": "CaMgAl", "space_group": "Imma", "property": "optical response and colour of a metal", "method": {"name": "r²SCAN", "program": "dft", "known_error": "In our tests on 21 metals, its reflectance near 633 nm missed the measured one by 4 percentage points in the median, but by 19 to 28 in copper, TiN and AuAl₂, and in an earlier test by 38 in VN."}, "notes": ["The spectrum is that of independent particles, without local fields or spin–orbit coupling. The free electrons' damping isn't calculated, but taken as 0.1 eV. The transitions between bands are smeared by 0.1 eV, and their lifetimes, which would smooth peaks and dips, are left out.", "A reflectance is a flat surface's at normal incidence, and the colour is that of its mirror reflection in daylight. They and ε are means over polarisations. The film is free-standing and has that mean ε, and the sunlight is AM1.5G. The sphere is far smaller than the wavelength, and a value for a range is a mean over photon energy. The dip is the lowest clear local minimum from 390 to 750 nm, and its place is only rough.", "The lowest plasmon is taken as the first energy at which ε₁ rises through zero with an ε₂ under 2, or under 5 if that zero is sharp. The strongest peak of energy loss can lie far higher. Over 8 eV ε₁ often grazes zero, so the plasmon can be many eV wide, and another zero could have counted. Its energy hasn't been tested against measurement."], "values": {"unscreened_plasma_energy_of_free_electrons_eV": 5.26, "least_unscreened_plasma_energy_over_polarisations_eV": 4.65, "polarisation_of_plasmon_and_onset": "along b", "lowest_plasmon_eV": 11.52, "interband_onset_eV": null, "reflectance_percent": {"450 nm": 57, "550 nm": 65, "633 nm": 70, "650 nm": 69}, "permittivity_at_633_nm": {"ε1": -12, "ε2": 15}, "dip_in_reflectance": {"wavelength_nm": 700, "reflectance_percent": 66}, "interband_ε2": {"0.5 eV": 62, "0.75 eV": 46, "1 eV": 33, "1.25 eV": 24, "1.5 eV": 16, "2 eV": 14, "3 eV": 9.0, "5 eV": 3.5}, "plasmonic_quality_−ε1/ε2_at_633_nm": 0.81, "colour_CIELAB": {"L*": 85, "a*": 2, "b*": 7, "C*": 8}, "sunlight_absorbed_by_an_opaque_piece_percent": 30, "daylight_through_a_10_nm_film_percent": 33, "width_of_hyperbolic_range_eV": 0.0, "absorption_of_a_small_sphere_in_water_um2_per_um3": {"400 to 700 nm": 23, "700 to 1350 nm": 4.5}, "mean_interband_ε2_from_800_to_2500_nm": 34}, "structure": {"cell": {"a": 5.91, "b": 5.945, "c": 8.301}, "sites": [["Ca", "4e", 0, 0.25, 0.6301], ["Mg", "4c", 0.25, 0.25, 0.25], ["Al", "4a", 0, 0, 0]], "relaxed_in": "r²SCAN", "starting_structure": "a calculated one from the Alexandria database"}, "ground_state": {"method": "r²SCAN", "program": "dft", "energy_above_hull_meV_per_atom": 35, "magnetic_order": "none"}, "notes_on_the_results": {"notes": ["The free electrons' plasma energy is 5.26 eV (4.6 along a, 6.2 along b and 4.8 along c). The plasmon is given for light polarised along b, where the crystal conducts best. With the transitions between bands, the lowest plasmon lies at 11.52 eV, where that polarisation's ε₁ rises through zero and ε₂, with the free electrons' part, is 0.12.", "For light polarised along b, the ε₂ of the transitions between bands is already over 1 at 0.3 eV, the lowest energy that is looked at, so no onset is given. A clear window, in which it stays under 1 just above the plasmon, is looked for only where the plasmon lies under 5 eV.", "At 633 nm, by axis, ε is −9.8 + 22i along a, −15 + 12i along b and −12 + 12i along c. Depending on the polarisation, it reflects 65% along a, 75% along b and 70% along c, a contrast of 11 points by the unrounded values.", "The absorption of a small sphere of it in water has no strong, clear peak between 0.5 and 5 eV, but rises to 154 μm² per μm³ by 5 eV. The sphere's plasmon needs ε₁ near −3.5 and a small ε₂."]}, "run_times": {"this_property": ["r²SCAN single point with independent-particle optics (6 atoms, 432 k-points, 78 bands, k·p interpolation between the k-points): 71 s on 4 vCPUs (AMD EPYC)."]}}